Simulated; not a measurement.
{"formula": "Cs3Mo2Cl9", "space_group": "P6_3/mmc", "property": "electric field gradients and quadrupole couplings", "method": {"name": "r²SCAN+U+rVV10 (U = 2.7 eV on Mo)", "program": "dft", "known_error": "In our tests on 74 crystals, none a known magnet or with a U, 83 quadrupole couplings lay typically 10% from the measured ones, but small ones can be far off, and in four salts with nearly degenerate d orbitals Fe's Mössbauer splittings were mostly 1.6 to 3 times too large."}, "notes": ["The gradients are for atoms at rest. Vzz is the tensor's principal value of largest size. A coupling is the size of eQVzz/h, for the isotope's tabulated quadrupole moment Q (Stone, IAEA, INDC(NDS)-0833, 2021). A site's number counts its element's sites in the structure's order.", "The gradients are those of the magnetic state, whose order, uneven filling of the orbitals or slight distortion can give a site a gradient or an asymmetry that the structure's symmetry forbids. Where it makes a site's atoms differ, the largest is given. An NQR line leaves out the hyperfine field of that order, which would split it.", "The remaining notes are on the crystal's structure and ground state.", "r²SCAN+U+rVV10 can choose the wrong magnetic order, or give one to a crystal that really has none."], "caution": "The crystal's structure or ground state is in some doubt; see the notes after the results.", "structure": {"cell": {"a": 7.224, "c": 18.09}, "sites": [["Cs", "2b", 0, 0, 0.25], ["Cs", "4f", "1/3", "2/3", 0.0744], ["Mo", "4f", "1/3", "2/3", 0.662], ["Cl", "6h", 0.5073, 0.0146, 0.25], ["Cl", "12k", 0.1724, 0.3448, 0.5891]], "relaxed_in": "r²SCAN+U+rVV10 (U = 2.7 eV on Mo)", "starting_structure": "a measured one from the Crystallography Open Database"}, "values": {"sites": {"Cs1": {"Vzz_1e21_V_per_m2": -3.21, "asymmetry": 0.0, "isotope": "133Cs", "quadrupole_coupling_size_MHz": 0.267, "highest_NQR_line_MHz": 0.057}, "Cs2": {"Vzz_1e21_V_per_m2": 3.89, "asymmetry": 0.0, "isotope": "133Cs", "quadrupole_coupling_size_MHz": 0.323, "highest_NQR_line_MHz": 0.069}, "Mo": {"Vzz_1e21_V_per_m2": -0.109, "asymmetry": 0.04, "isotope": "95Mo", "quadrupole_coupling_size_MHz": 0.058, "highest_NQR_line_MHz": 0.017}, "Cl1": {"Vzz_1e21_V_per_m2": -9.28, "asymmetry": 0.33, "Vzz_axis": "at right angles to c", "isotope": "35Cl", "quadrupole_coupling_size_MHz": 18.3, "highest_NQR_line_MHz": 9.33}, "Cl2": {"Vzz_1e21_V_per_m2": 11.6, "asymmetry": 0.0, "Vzz_axis": "towards a neighbouring Mo", "isotope": "35Cl", "quadrupole_coupling_size_MHz": 22.9, "highest_NQR_line_MHz": 11.4}}}, "ground_state": {"method": "r²SCAN+U+rVV10", "program": "dft", "energy_above_hull_meV_per_atom": 0, "magnetic_order": "antiferromagnetic"}, "notes_on_the_results": {"notes": ["By Löwdin's projections, Cl1's p orbital along the axis of Vzz holds 1.88 electrons, and the two across it 1.76 each on average; Cl2's p orbital along the axis of Vzz holds 1.68 electrons, and the two across it 1.86 each on average. These counts move charge from anions to cations, so they compare only between sites with like neighbours, and to about 0.03 electron. In our tests an imbalance of under 0.2 electron followed the gradient poorly.", "The remaining notes are on the crystal's structure and ground state.", "The gap in r²SCAN+U+rVV10 may be too narrow, but a U on Mo or W can also open a gap in a crystal that is really a metal.", "A U works against bonds between atoms of Mo or W, and favours moments in their place: in our tests with r²SCAN, it removed the pairs of MoO₂'s measured structure, and took the real La₂Mo₂O₇ from 9 to 67 meV per atom above the hull. Here such atoms have moments and lie near enough to bond, so those moments, the structure and any gap may be false, and the crystal may seem more stable than it is."]}, "run_times": {"this_property": ["r²SCAN+U+rVV10 single point with electric field gradients (56 atoms, 30 k-points, spin-polarised): 2.2 min on 16 vCPUs (AMD EPYC).", "r²SCAN+U+rVV10 single point (56 atoms, 30 k-points, spin-polarised): 3.2 min on 16 vCPUs (AMD EPYC).", "Together these used 87 vCPU-minutes."]}}